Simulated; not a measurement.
{"material": "amorphous SiO₂/largely crystalline HfO₂ with an oxide layer of Tc, at 10.9×10¹⁴ cations/cm²", "family": "thinner and thicker dipole layers between amorphous silica and largely crystalline hafnia", "design": {"dopant": "Tc", "codopant": null, "share": 50, "cations": 12}, "added_cations_1e14_per_cm2": {"Tc": 10.88}, "method": "Learned potentials made this structure. NEP89 quenched the two films, and PET-MAD relaxed them, and then, with every mass set to 25 u, melted the middle of the stack at 5000 K, held it at 3200 K for 4.5 ps, cooled it to 1400 K in 9 ps and then to 100 K, and relaxed it. r²SCAN at 500 eV (PAW, Γ point, dipole correction) then relaxed it for up to 12 steps, towards 0.12 eV/Å. Atoms tagged 0 stayed where the potentials put them, and those tagged 2 moved as one body. The undoped stacks' and crystalline oxides' values were calculated beforehand in the DFT code, with the same PAW files. A threshold shift is the vacuum step of a blank, which is the same stack with a layer of HfO₂, less this stack's. In trials with Tc alone, at eight cations a cell, no chain of bonds joined the silica to the hafnia in 8 of 11 cells. The shift of such a cell is that of two separate faces with the oxide between them, and not of a bonded gate stack. The blank's layer has as many cations as this one. What HSE06 adds to the blank is taken from a blank with eight. No cell was tested for whether bonds still join the silica to the hafnia.", "check_against_measurements": "At this dose the method failed its check. With La, Al and Y, mean shifts from the blank were 0.37 V off, where predicting no shift gives 0.29, though the three came out in the measured order. From the stack with no layer, which wasn't the check's zero, they were 0.20 V off. The measured values were interpolated or scaled from other doses, and the other elements and quantities are unchecked at this one. No measured shift was compared for Tc.", "limits": "There is no silicon channel, gate metal or fixed charge, and the layer was put at the interface by hand. The potentials have no explicit long-range electrostatics. PET-MAD's energies favour large dipoles more than r²SCAN's do, so it probably exaggerates differences between layers. The slab's free faces can set its gap. The melt's height is fixed by an assumed volume for each oxide, which the added thickness mostly repeats.", "note": "This is one small glass. Its step scatters from glass to glass by 0.6 to 1.2 V, depending on the layer, so only the mean of many is a prediction. A state's shares are as the DFT code divides it among the atoms, and another division would give other shares.", "zero_of_the_shifts": "The blank only adds HfO₂ to HfO₂, which should shift nothing, yet its vacuum step lies 0.41 ± 0.05 V from that of the stack with no layer, for an unknown cause. So the zero of these shifts is unsure by about that much, and those from the blank were mostly more negative than the measured ones.", "r2SCAN": {"vacuum_step_hafnia_less_silica_eV": -0.769, "slab_gap_eV": 1.037, "highest_filled_state_shares": {"O": 0.94, "Si": 0.0, "Hf": 0.05, "Tc": 0.0}, "lowest_empty_state_shares": {"O": 0.49, "Si": 0.01, "Hf": 0.0, "Tc": 0.5}, "threshold_shift_V": -0.701, "largest_force_left_eV_per_angstrom": 0.37, "dopants": {"Tc": {"effective_coordination_number": 3.82, "oxygen_bond_angstrom": 1.718, "share_of_its_oxygens_on_Si": 0.09, "share_of_its_oxygens_on_Hf": 0.3}}, "Si_O_Si_bridges": 46, "oxygens_on_one_Si": 4, "O_O_bonds": 0}, "structure_from_the_learned_potentials": {"cell_angstrom": [10.5, 10.5, 35.0], "elements": "O O O O O Si Si O Si Si Si O Si Si O O O Si O Si Si O O Si Si Si O O O O O Si O O O O O O O O Si O O O Si O O O O O O O O Si O O O Si Si O Si Si Si O Si O Si O O O O O Hf O O O Hf O Hf O O O O O O O Hf O O O Hf Hf O O O O Hf O O O O O O Hf Hf O Hf O Hf O O Hf O O Hf Hf O O Hf O Hf O Hf O Hf O Hf O O Hf O Hf O O Hf O O O O O O O Hf Hf O O O O Tc O O O O Tc O O O Tc Tc O O O Tc O O O O O O Tc O Tc O O O O O O O O O O Tc O O O Tc Tc O O O O O O O Tc Tc O", "tags": "101011000000111100101101001100010011001110100001010111001011010010110110211222221212112212212221212111111112222111222112211211122212121221211211111111111111111111111111111111111111111111111111111111", "positions_angstrom": [[9.716, 7.352, 10.692], [6.463, 9.793, 5.145], [7.9, 5.78, 12.124], [7.145, 3.904, 5.526], [5.006, 5.226, 11.773], [9.328, 0.756, 8.91], [5.062, 9.721, 5.983], [4.737, 3.018, 6.069], [2.286, 0.317, 6.063], [1.471, 7.931, 7.332], [6.609, 5.971, 8.418], [3.157, 4.156, 7.799], [1.044, 4.59, 13.191], [9.312, 5.85, 11.265], [1.138, 8.028, 8.91], [7.048, 7.5, 16.762], [5.326, 6.929, 8.044], [5.747, 4.28, 6.261], [1.291, 9.035, 11.188], [3.699, 2.698, 7.259], [0.175, 8.553, 10.102], [1.258, 5.646, 14.451], [3.79, 0.089, 5.427], [3.364, 5.422, 11.73], [8.681, 3.822, 6.094], [6.807, 9.943, 8.412], [9.832, 9.887, 9.661], [3.988, 8.637, 10.694], [4.597, 8.189, 5.873], [6.177, 4.528, 7.812], [0.676, 4.201, 8.438], [3.609, 1.73, 9.82], [8.748, 3.639, 7.714], [8.982, 10.395, 5.206], [0.024, 5.362, 12.216], [6.739, 5.929, 9.974], [1.889, 9.407, 6.774], [8.011, 6.479, 7.698], [9.765, 2.161, 9.624], [7.687, 0.73, 8.887], [2.195, 4.226, 9.111], [4.516, 2.015, 8.478], [5.548, 3.954, 16.371], [9.978, 0.842, 7.422], [9.97, 1.032, 5.806], [5.452, 10.163, 7.522], [8.366, 7.775, 5.383], [2.402, 2.812, 9.889], [2.732, 6.909, 7.08], [2.874, 0.273, 9.787], [0.962, 0.732, 5.199], [3.138, 10.478, 12.352], [4.533, 1.861, 11.161], [2.756, 9.666, 10.99], [9.45, 2.54, 5.447], [2.49, 1.681, 6.936], [6.096, 7.619, 11.897], [7.912, 9.303, 5.724], [5.562, 8.876, 11.058], [6.444, 9.066, 9.713], [9.066, 6.73, 6.438], [6.393, 6.082, 11.528], [4.341, 6.862, 6.734], [4.889, 5.607, 5.829], [4.576, 0.768, 12.361], [9.337, 5.275, 5.756], [9.729, 3.674, 8.993], [5.73, 10.194, 11.99], [0.046, 7.358, 6.768], [2.739, 5.366, 10.18], [9.222, 4.749, 10.08], [7.828, 9.237, 7.358], [9.581, 9.285, 28.315], [9.605, 5.676, 26.237], [6.865, 2.767, 25.663], [0.194, 0.535, 28.035], [6.912, 7.534, 29.406], [5.761, 2.285, 29.845], [4.322, 2.283, 28.326], [2.953, 9.276, 29.788], [1.966, 1.01, 25.236], [0.509, 5.785, 29.851], [2.432, 0.016, 20.987], [5.762, 5.788, 29.845], [8.672, 9.336, 18.029], [6.703, 2.065, 22.241], [6.913, 4.035, 29.411], [2.952, 5.78, 29.799], [4.399, 2.257, 26.17], [0.194, 4.033, 28.038], [9.578, 2.285, 28.318], [2.893, 7.573, 25.702], [2.916, 0.533, 27.84], [5.441, 4.033, 28.029], [2.952, 2.275, 29.804], [6.844, 5.371, 25.968], [9.58, 5.785, 28.314], [6.813, 9.361, 26.267], [0.509, 2.282, 29.855], [8.206, 4.59, 23.679], [10.462, 9.566, 20.306], [1.152, 1.386, 18.115], [3.355, 7.134, 23.766], [8.329, 7.026, 22.751], [0.133, 0.28, 25.068], [2.243, 3.678, 25.389], [6.667, 4.011, 22.463], [5.443, 7.531, 28.02], [4.324, 5.781, 28.325], [2.919, 7.521, 27.839], [8.2, 2.289, 29.783], [10.178, 7.456, 25.437], [8.205, 7.409, 24.768], [4.368, 6.034, 26.178], [1.661, 7.53, 29.424], [1.659, 4.03, 29.431], [8.169, 4.035, 27.826], [4.044, 9.206, 14.924], [5.23, 4.123, 25.653], [8.169, 0.539, 27.826], [6.91, 0.536, 29.408], [5.184, 4.277, 23.741], [3.959, 0.554, 25.181], [8.2, 9.286, 29.776], [8.456, 4.066, 25.621], [1.434, 6.26, 25.134], [7.45, 0.749, 25.841], [2.916, 4.023, 27.847], [0.51, 9.283, 29.852], [4.326, 9.281, 28.317], [6.947, 6.014, 21.656], [1.661, 0.531, 29.426], [5.905, 0.467, 24.397], [0.197, 7.536, 28.03], [7.276, 0.212, 22.72], [5.761, 9.285, 29.838], [8.201, 5.789, 29.778], [9.379, 2.119, 26.142], [8.171, 7.533, 27.823], [0.31, 2.265, 23.853], [0.441, 1.807, 20.795], [5.439, 0.535, 28.024], [1.684, 6.324, 23.089], [6.562, 7.493, 25.932], [9.639, 1.12, 15.313], [9.596, 6.219, 20.921], [7.228, 7.44, 19.634], [10.284, 6.985, 23.402], [1.086, 9.672, 21.537], [5.685, 9.631, 21.898], [5.829, 7.756, 23.892], [7.114, 4.973, 18.637], [3.154, 3.07, 15.299], [2.397, 7.106, 14.478], [3.995, 5.764, 14.786], [0.197, 4.209, 19.036], [9.6, 9.385, 26.187], [1.035, 2.497, 19.357], [6.177, 5.737, 19.789], [8.597, 0.471, 24.238], [5.939, 9.568, 18.203], [3.344, 1.974, 23.438], [0.365, 5.816, 19.825], [1.306, 8.821, 25.307], [9.433, 3.697, 16.209], [4.202, 7.544, 21.442], [4.307, 0.81, 16.691], [8.284, 0.593, 20.89], [5.469, 4.395, 20.7], [4.672, 8.487, 22.745], [4.871, 6.405, 18.99], [1.94, 2.868, 23.959], [0.483, 6.986, 18.646], [2.478, 4.26, 12.504], [3.562, 9.651, 23.448], [2.983, 6.745, 12.602], [2.592, 2.994, 19.703], [1.791, 5.765, 20.778], [2.067, 0.538, 15.174], [2.518, 7.344, 16.126], [1.53, 8.431, 13.96], [0.392, 10.226, 23.069], [3.981, 4.405, 15.967], [6.465, 2.05, 19.3], [8.118, 8.851, 22.36], [1.603, 8.031, 21.842], [7.979, 2.087, 19.999], [3.729, 0.368, 15.189], [0.382, 3.226, 13.752], [8.249, 3.6, 20.838], [8.004, 2.884, 14.015], [4.721, 1.31, 13.876], [9.116, 2.1, 18.73], [4.094, 9.221, 26.124], [1.824, 4.288, 22.865], [7.224, 8.48, 18.123], [9.454, 2.716, 14.846], [3.126, 4.875, 17.352]]}, "structure_after_r2SCAN": {"cell_angstrom": [10.5, 10.5, 35.0], "elements": "O O O O O Si Si O Si Si Si O Si Si O O O Si O Si Si O O Si Si Si O O O O O Si O O O O O O O O Si O O O Si O O O O O O O O Si O O O Si Si O Si Si Si O Si O Si O O O O O Hf O O O Hf O Hf O O O O O O O Hf O O O Hf Hf O O O O Hf O O O O O O Hf Hf O Hf O Hf O O Hf O O Hf Hf O O Hf O Hf O Hf O Hf O Hf O O Hf O Hf O O Hf O O O O O O O Hf Hf O O O O Tc O O O O Tc O O O Tc Tc O O O Tc O O O O O O Tc O Tc O O O O O O O O O O Tc O O O Tc Tc O O O O O O O Tc Tc O", "tags": "101011000000111100101101001100010011001110100001010111001011010010110110211222221212112212212221212111111112222111222112211211122212121221211211111111111111111111111111111111111111111111111111111111", "positions_angstrom": [[9.744, 7.36, 10.699], [6.463, 9.793, 5.145], [7.924, 5.793, 12.12], [7.145, 3.904, 5.526], [5.026, 5.243, 11.757], [9.327, 0.759, 8.911], [5.062, 9.721, 5.983], [4.737, 3.018, 6.069], [2.286, 0.317, 6.063], [1.471, 7.931, 7.332], [6.609, 5.971, 8.418], [3.157, 4.156, 7.799], [1.114, 4.679, 13.223], [9.344, 5.86, 11.279], [1.147, 8.037, 8.91], [7.764, 7.944, 17.171], [5.326, 6.929, 8.044], [5.747, 4.28, 6.261], [1.306, 9.064, 11.181], [3.699, 2.698, 7.259], [0.189, 8.567, 10.103], [1.41, 5.756, 14.438], [3.79, 0.089, 5.427], [3.389, 5.468, 11.705], [8.681, 3.822, 6.094], [6.807, 9.943, 8.412], [9.838, 9.893, 9.657], [4.002, 8.652, 10.667], [4.597, 8.189, 5.873], [6.177, 4.528, 7.812], [0.676, 4.201, 8.438], [3.612, 1.755, 9.826], [8.748, 3.639, 7.714], [8.982, 10.395, 5.206], [0.045, 5.389, 12.256], [6.761, 5.934, 9.97], [1.889, 9.407, 6.774], [8.011, 6.479, 7.698], [9.761, 2.165, 9.625], [7.684, 0.73, 8.892], [2.195, 4.24, 9.107], [4.516, 2.015, 8.478], [6.217, 4.734, 16.25], [9.978, 0.842, 7.422], [9.97, 1.032, 5.806], [5.452, 10.163, 7.522], [8.366, 7.775, 5.383], [2.41, 2.834, 9.896], [2.732, 6.909, 7.08], [2.886, 0.299, 9.8], [0.962, 0.732, 5.199], [3.189, 10.486, 12.35], [4.54, 1.901, 11.166], [2.774, 9.679, 10.988], [9.45, 2.54, 5.447], [2.49, 1.681, 6.936], [6.106, 7.625, 11.883], [7.912, 9.303, 5.724], [5.579, 8.866, 11.023], [6.466, 9.026, 9.684], [9.066, 6.73, 6.438], [6.421, 6.087, 11.525], [4.341, 6.862, 6.734], [4.889, 5.607, 5.829], [4.625, 0.77, 12.318], [9.337, 5.275, 5.756], [9.73, 3.676, 8.995], [5.77, 10.209, 11.91], [0.046, 7.358, 6.768], [2.743, 5.39, 10.162], [9.257, 4.752, 10.099], [7.828, 9.237, 7.358], [11.086, 8.922, 28.464], [11.087, 5.334, 26.371], [8.363, 2.408, 25.858], [1.699, 0.172, 28.184], [8.418, 7.171, 29.555], [7.266, 1.922, 29.994], [5.827, 1.92, 28.474], [4.458, 8.913, 29.936], [3.428, 0.732, 25.401], [2.014, 5.422, 30.0], [3.89, -0.129, 21.248], [7.267, 5.425, 29.994], [9.065, 9.763, 18.768], [8.155, 1.786, 22.305], [8.418, 3.672, 29.56], [4.457, 5.416, 29.948], [5.904, 1.857, 26.333], [1.7, 3.67, 28.187], [11.083, 1.922, 28.467], [4.346, 7.207, 25.86], [4.421, 0.17, 27.989], [6.946, 3.67, 28.178], [4.458, 1.912, 29.953], [8.324, 5.006, 26.123], [11.085, 5.422, 28.463], [8.253, 8.991, 26.451], [2.014, 1.919, 30.004], [9.632, 4.272, 23.827], [11.962, 9.394, 20.534], [2.535, 1.07, 18.363], [4.822, 6.809, 23.909], [9.728, 6.763, 22.907], [1.54, 0.118, 25.316], [4.004, 3.418, 25.461], [8.087, 3.739, 22.617], [6.948, 7.168, 28.169], [5.829, 5.418, 28.474], [4.424, 7.158, 27.988], [9.705, 1.926, 29.932], [11.637, 7.13, 25.551], [9.652, 7.081, 24.932], [5.882, 5.687, 26.326], [3.166, 7.167, 29.573], [3.165, 3.667, 29.58], [9.674, 3.672, 27.975], [4.11, 9.004, 14.71], [6.689, 3.744, 25.831], [9.674, 0.176, 27.975], [8.415, 0.172, 29.557], [6.643, 3.901, 23.924], [5.374, 0.178, 25.373], [9.705, 8.922, 29.925], [9.921, 3.741, 25.758], [2.88, 5.916, 25.225], [8.88, 0.367, 26.019], [4.422, 3.66, 27.996], [2.015, 8.92, 30.001], [5.831, 8.918, 28.466], [8.286, 5.749, 21.872], [3.167, 0.168, 29.575], [7.361, 0.136, 24.562], [1.702, 7.172, 28.179], [8.71, -0.046, 22.905], [7.266, 8.922, 29.987], [9.706, 5.426, 29.927], [10.935, 1.731, 26.294], [9.676, 7.17, 27.972], [1.842, 2.142, 24.079], [2.051, 1.835, 20.972], [6.944, 0.172, 28.172], [3.14, 6.036, 23.209], [8.004, 7.121, 26.097], [9.845, 1.116, 15.335], [10.77, 6.161, 20.963], [8.125, 7.387, 19.986], [11.714, 6.678, 23.5], [2.582, 9.464, 21.775], [7.132, 9.318, 22.066], [7.292, 7.433, 24.043], [8.518, 4.919, 18.921], [3.89, 3.442, 15.495], [2.516, 7.236, 14.446], [4.248, 6.183, 14.743], [1.323, 4.18, 19.096], [11.067, 9.083, 26.315], [2.267, 2.369, 19.382], [7.414, 5.516, 20.019], [10.031, 0.212, 24.398], [6.346, 9.426, 18.989], [4.806, 1.587, 23.538], [1.57, 5.735, 19.921], [2.795, 8.45, 25.507], [9.609, 3.633, 16.396], [5.686, 7.207, 21.594], [4.854, 0.378, 16.606], [9.944, 0.446, 21.207], [6.83, 4.098, 20.884], [6.129, 8.163, 22.905], [6.074, 6.004, 19.148], [3.517, 2.617, 24.065], [1.771, 6.951, 18.807], [2.521, 4.316, 12.504], [5.012, 9.314, 23.621], [3.012, 6.807, 12.546], [3.727, 3.203, 19.382], [2.938, 5.587, 20.947], [2.447, 0.598, 15.395], [2.48, 7.447, 16.104], [1.623, 8.532, 13.907], [1.872, 10.044, 23.281], [4.564, 4.913, 16.007], [7.99, 1.772, 19.544], [9.525, 8.596, 22.54], [3.111, 7.827, 22.062], [9.494, 1.852, 20.258], [4.04, 0.166, 15.173], [0.501, 3.333, 13.88], [9.737, 3.385, 21.048], [8.152, 2.937, 14.179], [4.86, 1.22, 13.866], [10.668, 1.953, 18.968], [5.575, 8.839, 26.271], [3.442, 4.014, 22.949], [7.802, 8.647, 18.702], [9.615, 2.737, 14.98], [3.812, 5.357, 17.453]]}, "run_times": ["melt and quench of 2 cells with the learned potential PET-MAD, 64 runs (198 atoms): 2,517 to 8,341 s each on 4 vCPUs (AMD EPYC, Intel Xeon).", "r²SCAN relaxation, 91 runs (198 atoms): 390 to 1,770 s each on 16 vCPUs (AMD EPYC, Intel Xeon).", "HSE06 single point (198 atoms): 1,706 s on 16 vCPUs (AMD EPYC).", "r²SCAN relaxation, 2 runs (198 atoms): 1,779 to 1,845 s each on 16 vCPUs (AMD EPYC, Intel Xeon)."]}